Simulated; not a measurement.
{"formula": "Be2Si2As3P", "space_group": "C2", "property": "spontaneous polarisation and its reversal", "method": {"name": "r²SCAN, with a search for a non-polar structure from which the Berry phase could be followed, at 0 K", "program": "The DFT code, with our own scripts for that search", "known_error": "The error of these figures isn't known, since our tests against measurement counted no such run."}, "notes": ["Of six far references that were found, DFT was given only the two that a learned potential, PET-OMat, chose after relaxing each itself. No value here is the potential's.", "References were sought only in the crystal's primitive cell. An antipolar order that needs a larger cell wasn't tried, and could lie far lower, even below the crystal.", "The search can miss a real ferroelectric, as in our tests it did NaNO₂, which reverses by turning its groups.", "The remaining notes are on the crystal's structure and ground state.", "The gap in r²SCAN is typically 20 to 30% too narrow, by our tests."], "caution": "Some of these results are doubtful; see the notes after them.", "values": {"spontaneous_polarisation_μC_per_cm2": null, "switching_barrier_upper_bound_meV_per_atom": null, "polar_well_depth_upper_bound_meV_per_atom": null, "ideal_switching_field_upper_bound_MV_per_cm": null}, "structure": {"cell": {"a": 11.766, "b": 5.283, "c": 5.275, "beta": 116.52}, "sites": [["Be", "4c", 0.1219, 0, 0.8638], ["Si", "4c", 0.1232, 0.5138, 0.379], ["As", "2a", 0, 0.2419, 0], ["As", "4c", 0.25, 0.2577, 0.7682], ["P", "2b", 0, 0.7697, 0.5]], "relaxed_in": "r²SCAN", "starting_structure": "a calculated one from the Open Quantum Materials Database"}, "ground_state": {"method": "r²SCAN", "program": "dft", "energy_above_hull_meV_per_atom": 4, "magnetic_order": "none"}, "notes_on_the_results": {"notes": ["This run failed a check, so its figures are only in these notes, as calculated, and aren't given as values. The non-polar structure that was found is so distant that, without a firm path to it, it says little of the polar well.", "No polarisation or barrier is given. The reference is a non-polar structure halfway to the reversed crystal, but it has no gap, or one under 0.15 eV, in r²SCAN (whose gaps are usually too narrow). Each atom is taken straight to a nearby place of its kind in the reversed copy, so routes on which a group turns far, and most on which layers slide, aren't tried.", "Relaxed with its symmetry held, the reference has space group P-1, and came out 595 meV per atom above the crystal.", "With its own axes and origin, it has a = 5.556 Å, b = 5.716 Å, c = 5.882 Å, alpha = 105.36°, beta = 102.77° and gamma = 111.3°, with Be at 2i (0.2496, 0.8027, 0.1154), Si at 2i (0.3062, 0.303, 0.4718), As at 1a (0, 0, 0), As at 2i (0.26, 0.4384, 0.8744) and P at 1f (0.5, 0, 0.5).", "Another reference, in space group Immm, lies 863 meV per atom above the crystal. It gives no polarisation, since it has no gap, or one under 0.15 eV, in r²SCAN (whose gaps are usually too narrow).", "The reference lies so high that it says little of how firmly the crystal is polar, and no depth is given for the polar well.", "The search found only far references, which take a large shear, or a shift of over 1.2 Å for some atom or 0.56 Å as a root mean square. A real crystal may well not switch by so long a route."]}, "run_times": {"this_property": ["The learned potential PET-OMat, screening of polarisation-switching paths (8 atoms, 6 paths): 27 s on 4 vCPUs (AMD EPYC).", "r²SCAN relaxation, 6 runs (8 atoms): from 16 s (288 k-points, 8 steps) to 45 s (252 k-points, 17 steps) on 16 vCPUs (AMD EPYC), summing to 2.6 min.", "r²SCAN relaxation (8 atoms, 64 k-points, 15 steps): 26 s on 4 vCPUs (AMD EPYC).", "r²SCAN single point (8 atoms, 630 k-points): 16 s on 16 vCPUs (AMD EPYC).", "Together these used 49 vCPU-minutes."]}}